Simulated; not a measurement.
{"conductor": "NbP (TaAs type)", "space_group": "I4_1md (109)", "shape": "a free-standing wire along [110]", "atoms_in_the_bare_cut's_repeat": "Nb5P5", "nominal_diameter_nm_at_r²SCAN's_lattice": 0.66, "series": ["The wires of NbP (TaAs type) along [110]"], "about": "The ballistic conductance counts the channels that are open along the current, with the atoms at rest. It's the most that this perfect periodic structure could pass, with ideal contacts, and isn't a resistivity: a real line conducts far less once it's longer than a mean free path, and roughness can scatter its surface's states most.", "method": "Plane-wave PAW DFT in VASP, in r²SCAN, PBEsol, RPBE and PBEsol+SOC, at 450 eV, with the datasets P and Nb_pv, about 11 Å of vacuum and no dipole correction. The structure is r²SCAN's, and in PBEsol and RPBE it's scaled evenly to that method's own bulk volume, without being relaxed again. PBEsol+SOC adds spin–orbit coupling to PBEsol's converged potential, without further self-consistency. The self-consistent run, which gives the work function, has a Gaussian smearing of 0.06 eV, and k-points that span 60 Å or more. In its fixed potential we took the bands and their slopes at 72 k-points in r²SCAN, on a mesh that is 6 times as fine near the Fermi level. Our own script then continued each level linearly across its cell of that mesh, found the chemical potential at 300 K, and averaged the number of open channels over the electrons' energies. The bulk's values are calculated likewise, along the same direction, with our tests' finer mesh and shorter step, which may still leave them a few per cent too high. The nominal diameter and cross-section are those of a cylinder that holds the conductor's atoms at the bulk's mean volume for an atom. The excess energy is at 0 K, over as much of the bulk crystal as its atoms make. 1 fΩ m² is 10⁻¹⁵ Ω m², and one quantum is 77.5 µS.", "structure_found_by": "Of the round cuts of about this diameter through the crystal, we took the one that breaks the fewest bonds for its girth and keeps near the formula, by a count of bonds and not by DFT. It keeps r²SCAN's bulk lattice along its axis, in the shortest repeat. PBEsol relaxed all its atoms, both as cut and from a shaken start with no symmetry. The shaken one ended no lower, to within 5 meV, so r²SCAN then relaxed the other. Longer repeats and other packings weren't searched, so it needn't be the lowest form, and a real wire might reconstruct or break up. r²SCAN's relaxation has 0.1 eV of smearing, and k-points that span 40 Å or more. With those it also tried a start with parallel moments and one with mixed signs. No moment of 0.1 μB stayed that lowers the cell by 3 meV, so the final runs start with no spin. r²SCAN was also searched again with its final run's settings, from parallel and mixed moments, and the lowest settled state is taken if it's over 3 meV lower, in that method alone and with no further relaxation.", "tests": "Our sums gave free electrons' exact conductance within 1% in one, two and three dimensions, but they can miscount at a node or a small gap, usually upwards, unless the mesh there is very fine. Several metals' bulk conductances are within about 1% of those that a second code, our DFT code, gave by another method, and CoSi's and CuAl2's within 3%. A finer mesh moved most tested bulks' by at most about 1%. In six wires, of Cu, Ru, Mo, NiAl, CoSi and NbAs, a cutoff of 600 eV, 5 Å more vacuum or denser k-points in the self-consistent run moved r²SCAN's conductance by at most 1.3%, its excess energy by 0.2% and its work function by 0.09 eV (2%). Two other settings matter more. ", "lab_check": "The conductance hasn't been checked against measurements. The work functions missed our check, on 24 clean faces of ten elements, in films of 1.5 nm or more, against Derry, Kern and Worth's recommended values (as arXiv:1902.07811 quotes them). On average r²SCAN's were 0.28 eV (5.9%) off, PBEsol's 0.20 eV (4.2%) and RPBE's 0.41 eV (8.7%), mostly too low, where our mark was 5%. Their changes between faces were 38 to 43% off, against a mark of 35%, though about 89% had the right sign.", "doubts": ["Some of these results are doubtful; see the notes after them."], "results": {"r²SCAN": {"ballistic_conductance_along": {"[110]": {"in_quanta_of_2e2_over_h": 3.5, "per_area_of_the_cross_section_per_fOhm_m2": 0.798, "the_bulk's_per_fOhm_m2": 0.0623, "over_the_bulk's": 12.8, "quanta_with_the_chemical_potential_shifted_by_eV": {"-0.2": 3.98, "-0.1": 3.97, "+0.1": 3.28, "+0.2": 1.97}, "conductivity_over_the_bulk's_if_all_states_had_one_lifetime": 14.5}}, "density_of_states_at_the_chemical_potential_per_eV_and_atom_of_the_conductor": 0.442, "the_bulk's_density_of_states": 0.0444, "work_function_eV": 4.41, "excess_energy_eV_per_atom": 0.954, "excess_energy_per_nominal_surface_J_m2": 1.56}, "PBEsol": {"lengths_scaled_by": 0.9912, "ballistic_conductance_along": {"[110]": {"in_quanta_of_2e2_over_h": 3.33, "per_area_of_the_cross_section_per_fOhm_m2": 0.773, "the_bulk's_per_fOhm_m2": 0.0672, "over_the_bulk's": 11.5, "quanta_with_the_chemical_potential_shifted_by_eV": {"-0.2": 3.99, "-0.1": 3.9, "+0.1": 2.96, "+0.2": 1.68}, "conductivity_over_the_bulk's_if_all_states_had_one_lifetime": 11.3}}, "density_of_states_at_the_chemical_potential_per_eV_and_atom_of_the_conductor": 0.495, "the_bulk's_density_of_states": 0.0478, "work_function_eV": 4.41, "excess_energy_eV_per_atom": 1.086, "excess_energy_per_nominal_surface_J_m2": 1.81}, "RPBE": {"lengths_scaled_by": 1.0047, "ballistic_conductance_along": {"[110]": {"in_quanta_of_2e2_over_h": 3.42, "per_area_of_the_cross_section_per_fOhm_m2": 0.772, "the_bulk's_per_fOhm_m2": 0.0644, "over_the_bulk's": 12.0, "quanta_with_the_chemical_potential_shifted_by_eV": {"-0.2": 3.98, "-0.1": 3.95, "+0.1": 3.2, "+0.2": 1.66}, "conductivity_over_the_bulk's_if_all_states_had_one_lifetime": 13.1}}, "density_of_states_at_the_chemical_potential_per_eV_and_atom_of_the_conductor": 0.482, "the_bulk's_density_of_states": 0.0503, "work_function_eV": 4.26, "excess_energy_eV_per_atom": 0.803, "excess_energy_per_nominal_surface_J_m2": 1.3}, "PBEsol+SOC": {"lengths_scaled_by": 0.9912, "ballistic_conductance_along": {"[110]": {"in_quanta_of_2e2_over_h": 3.33, "per_area_of_the_cross_section_per_fOhm_m2": 0.773, "the_bulk's_per_fOhm_m2": 0.0602, "over_the_bulk's": 12.8, "quanta_with_the_chemical_potential_shifted_by_eV": {"-0.2": 3.99, "-0.1": 3.9, "+0.1": 2.98, "+0.2": 1.8}, "conductivity_over_the_bulk's_if_all_states_had_one_lifetime": 13.3}}, "density_of_states_at_the_chemical_potential_per_eV_and_atom_of_the_conductor": 0.498, "the_bulk's_density_of_states": 0.0472}}, "agreement_on_the_conductance_per_area": {"[110]": {"range_across_methods_as_percent_of_their_mean": 3, "it_is": "above the bulk's in every method"}}, "inside_the_wire": {"about": "In r²SCAN. The shares of the conductance along [110] weigh each state by its projections on the atoms' spheres, which favour d orbitals.", "a_bond_joins_atoms_of_the_ideal_cut_within_A": 3.06, "percent_of_the_bulk's_bonds_lost": 33, "mean_change_in_a_bond's_length_percent": 4.6, "widest_distance_across_between_nuclei_A": 4.8, "percent_of_atoms_that_lost_a_bond": 90, "percent_of_the_conductance_on_those": 86}, "structure_in_r²SCAN": {"repeat_A": [[4.7377, 0.0, 0.0]], "currents'_directions": {"[110]": [1.0, 0.0, 0.0]}, "atoms_A": [["Nb", 0.0, 4.175, 5.67], ["P", 2.369, 4.175, 4.813], ["P", 1.308, 2.673, 9.163], ["P", 3.428, 5.677, 9.163], ["Nb", 2.031, 2.502, 6.637], ["Nb", 3.67, 3.248, 8.605], ["P", -0.347, 1.785, 6.51], ["Nb", 2.708, 5.849, 6.638], ["Nb", 1.066, 5.101, 8.604], ["P", 0.348, 6.565, 6.51]]}, "notes_on_the_results": {"doubts": ["An atom moved by 1.0 Å from the ideal cut, so this has partly rebuilt itself, and may no longer have the named faces or the crystal's packing."]}, "run_times": ["r²SCAN relaxation of a bulk crystal, in VASP, 2 runs (4 atoms): 45 to 303 s each on 16 vCPUs (AMD EPYC, Intel Xeon).", "r²SCAN bands of a bulk crystal, in VASP (4 atoms): 7,764 s on 32 vCPUs (AMD EPYC).", "PBEsol relaxation of a bulk crystal, in VASP, 2 runs (4 atoms): 20 to 93 s each on 16 vCPUs (AMD EPYC).", "PBEsol bands of a bulk crystal, in VASP (4 atoms): 2,304 s on 32 vCPUs (AMD EPYC).", "RPBE relaxation of a bulk crystal, in VASP, 2 runs (4 atoms): 23 to 115 s each on 16 vCPUs (AMD EPYC).", "RPBE bands of a bulk crystal, in VASP (4 atoms): 3,705 s on 32 vCPUs (AMD EPYC).", "PBEsol bands with spin–orbit coupling of a bulk crystal, in VASP (4 atoms): 16,345 s on 32 vCPUs (Intel Xeon).", "PBEsol relaxation of a wire, in VASP, which ended unfinished, 2 runs (10 atoms): 702 to 1,065 s each on 16 vCPUs (AMD EPYC, Intel Xeon).", "PBEsol relaxation of a wire, in VASP, 2 runs (10 atoms): 46 to 84 s each on 16 vCPUs (AMD EPYC).", "r²SCAN relaxation of a wire, in VASP (10 atoms): 365 s on 16 vCPUs (AMD EPYC).", "r²SCAN single point of a wire, in VASP, 4 runs (10 atoms): 263 to 435 s each on 16 vCPUs (AMD EPYC).", "r²SCAN bands of a wire, in VASP (10 atoms): 1,244 s on 16 vCPUs (AMD EPYC).", "r²SCAN single point of a bulk crystal, in VASP (4 atoms): 322 s on 16 vCPUs (AMD EPYC).", "PBEsol bands of a wire, in VASP (10 atoms): 399 s on 16 vCPUs (AMD EPYC).", "PBEsol single point of a bulk crystal, in VASP (4 atoms): 121 s on 16 vCPUs (AMD EPYC).", "RPBE bands of a wire, in VASP (10 atoms): 465 s on 16 vCPUs (AMD EPYC).", "RPBE single point of a bulk crystal, in VASP (4 atoms): 82 s on 16 vCPUs (Intel Xeon).", "PBEsol bands with spin–orbit coupling of a wire, in VASP (10 atoms): 1,874 s on 16 vCPUs (AMD EPYC)."]}